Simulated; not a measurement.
{"formula": "VFe6Al5", "space_group": "C2/m", "property": "orbital make-up of the electronic states", "method": {"name": "r²SCAN, with Löwdin's projections of the states", "program": "our DFT code", "known_error": "In our tests on 61 crystals, our DFT code and VASP agreed within 0.05 eV on a centre and 1 point on a share nine times in ten, but another choice of orbitals often changes a share by 10 to 60% of itself, and typically moves a centre by 0.1 eV, or by 0.3 for an early metal's d and 0.7 for a metal's p."}, "notes": ["Our DFT code projects the states on free atoms' orbitals, made orthogonal by Löwdin's method, and our own script averages over energy, so counts and shares are approximate.", "A shell's centre is the mean energy of the middle 80% of its filled states, over all its element's atoms, and its marks are the means around their 10% and 90% points. Its count includes its share of the bonds, so a formally empty shell has one too.", "Energies are from the Fermi level, and states are counted down to −12 eV, or −17 for V 3d and Al 3p. A shell may have gaps between its marks, so its centre is a mean and needn't be a level. Weight in a distant band can pull a mark far out, and the centre too.", "Densities of states are of both spins, and are converged to about 5%, except beside narrow peaks and in dips. Those at the Fermi level are averaged over about 0.1 eV, so beside a steep edge they take in its tail.", "The rest of the states lies in shells that aren't named, such as most elements' outer s, or in no orbital, as between the atoms. Most metals' empty p shells aren't projected on, so their neighbours' counts and shares take in part of that weight.", "The remaining notes are on the crystal's structure and ground state.", "r²SCAN puts the magnetic metals Cr, Fe and Co too low in energy beside many of their compounds, so one that has been made can seem unstable, most of all where that element is among its competing phases.", "r²SCAN can give a metal moments that are too large, or that the real one lacks, and can choose the wrong order."], "caution": "The crystal's structure or ground state is in some doubt; see the notes after the results.", "values": {"filled_shells": {"V 3d": {"electrons_per_atom": 3.9, "centre_eV": -2.23, "lower_mark_eV": -4.4, "upper_mark_eV": -0.7}, "Fe 3d": {"electrons_per_atom": 7.0, "centre_eV": -2.24, "lower_mark_eV": -4.2, "upper_mark_eV": -0.7}, "Al 3p": {"electrons_per_atom": 2.4, "centre_eV": -3.96, "lower_mark_eV": -7.7, "upper_mark_eV": -1.3}}, "states_at_the_fermi_level_per_eV_per_atom": 0.43, "mean_states_per_eV_per_atom_in_ranges_from_the_fermi_level": {"−1.5 to 0 eV": 0.93, "−0.3 to 0 eV": 0.48, "0 to 0.3 eV": 0.64, "0 to 1.5 eV": 0.69}, "shares_at_the_fermi_level_percent": {"Fe 3d": 70, "V 3d": 11, "Al 3p": 9, "the rest": 10}, "states_at_the_fermi_level_per_eV_per_atom_of_its_element": {"V 3d": 0.55, "Fe 3d": 0.6, "Al 3p": 0.097}}, "structure": {"cell": {"a": 12.783, "b": 5.837, "c": 4.066, "beta": 105.82}, "sites": [["V", "2a", 0, 0, 0], ["Fe", "4h", 0, 0.2447, 0.5], ["Fe", "8j", 0.1721, 0.2476, 0.139], ["Al", "2b", 0, 0.5, 0], ["Al", "4i", 0.1614, 0, 0.636], ["Al", "4i", 0.3391, 0, 0.3659]], "relaxed_in": "r²SCAN", "starting_structure": "a calculated one from the Alexandria database"}, "ground_state": {"method": "r²SCAN", "program": "our DFT code", "energy_above_hull_meV_per_atom": 72, "magnetic_order": "antiferromagnetic"}, "notes_on_the_results": {"notes": ["Within 1.5 eV of the Fermi level the density of states, per eV and atom and averaged over about 0.1 eV, is highest (1.35) at −0.85 eV. Within 1.5 eV of the Fermi level it is lowest (0.41) at −0.05 eV.", "The remaining notes are on the crystal's structure and ground state.", "The crystal's relaxation began in space group Immm with 12 atoms in the primitive cell, and didn't keep that symmetry.", "Against the structure on which the magnetic orders were first compared, the lowest one's relaxation strains the crystal by up to 2.4% and shifts atoms by up to 0.13 Å."]}, "run_times": {"this_property": ["Our DFT code, r²SCAN single point with density of states (24 atoms, 245 k-points, 1,521-point k-mesh for the density of states, spin-polarised): 10 min on 16 vCPUs (AMD EPYC)."]}}